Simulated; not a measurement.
{"formula": "TaCl4F", "space_group": "I-4", "property": "refractive index and optical absorption", "method": {"name": "r²SCAN+rVV10 by independent particles, moved to HSE06's gap, without excitons, local fields, phonons or spin–orbit coupling", "program": "dft", "known_error": "In our tests on three crystals of molecules or rare-gas atoms the refractive index was 6 to 9% too high, partly because their relaxed cells are denser than the measured ones."}, "notes": ["The onsets rest on HSE06's gap, which is too narrow in such crystals, and leave out excitons, which lower a real edge and so take back much of that error, or reverse it. In our two tests, that gap lay 0.3 and 0.4 eV above the measured edge of absorption.", "Coordinates of k are in the reciprocal axes of the conventional cell.", "The remaining notes are on the crystal's structure and ground state.", "In a crystal of molecules, the gap in r²SCAN+rVV10 was typically 35 to 45% narrower than by G₀W₀ in our tests."], "caution": "Some of these results are doubtful; see the notes after them.", "values": {"refractive_index_at_long_wavelengths": 1.88, "electronic_permittivity": 3.53, "refractive_index_at_589_nm": 1.94, "refractive_index_at_589_nm_by_polarisation": {"across c": 1.88, "along c": 2.07}, "birefringence_at_long_wavelengths": 0.158, "birefringence_at_589_nm": 0.186, "abbe_number": 18, "onset_of_direct_absorption_at_1_per_μm_eV": 4.37, "onset_above_band_gap_eV": 0.04, "onset_of_direct_absorption_at_10_per_μm_eV": 4.53, "direct_absorption_at_589_nm_per_μm": 0, "efficiency_of_an_ideal_solar_cell_0.5_μm_thick_by_direct_absorption_percent": 0.0}, "structure": {"cell": {"a": 12.496, "c": 7.98}, "sites": [["Ta", "8g", 0.0475, 0.227, 0.0314], ["Cl", "8g", 0.0368, 0.2336, 0.743], ["Cl", "8g", 0.042, 0.1701, 0.3066], ["Cl", "8g", 0.0604, 0.6299, 0.0709], ["Cl", "8g", 0.1921, 0.7085, 0.4519], ["F", "8g", 0.0825, 0.8751, 0.0085]], "relaxed_in": "r²SCAN+rVV10", "starting_structure": "a calculated one from the Materials Project"}, "ground_state": {"method": "r²SCAN+rVV10", "program": "dft", "energy_above_hull_meV_per_atom": 0, "magnetic_order": "none"}, "notes_on_the_results": {"notes": ["Every transition is moved up by 0.89 eV, which makes the least direct gap 4.35 eV, as in HSE06. That is also its band gap, to within 0.02 eV.", "The transition across r²SCAN+rVV10's least direct gap, at a point near k = (0.08, 0, 0.41), is weak: its Kane energy 2|p|²/m is 0.11 eV, as a mean over polarisations. That is summed over the 3 transitions within about 0.03 eV of the lowest. The first transition at that point whose mean Kane energy is 1 eV or more lies 0.45 eV higher.", "Up to 11 eV, the mean ε₂, smoothed by 0.1 eV, has peaks of 8.7 at 4.9 eV, 1.9 at 8.3 eV and 4.0 at 9.5 eV.", "Spin–orbit coupling, which is left out, narrows the least direct gap by 0.11 eV, and may move the onsets by as much."]}, "run_times": {"this_property": ["HSE06 single point with band energies (24 atoms, 3×3×3 k-mesh, bands at 8 k-points): 1.8 min on 16 vCPUs (Intel Xeon).", "r²SCAN+rVV10 single point with independent-particle optics (24 atoms, 32 k-points, 16-point k-mesh for the optics, 228 bands, k·p interpolation between the k-points): 1.9 min on 4 vCPUs (Intel Xeon).", "r²SCAN+rVV10 single point with independent-particle optics (24 atoms, 32 k-points, 1 k-point for the optics, 69 empty bands): 67 s on 16 vCPUs (Intel Xeon).", "Together these used 54 vCPU-minutes."]}}